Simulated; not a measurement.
{"material": "amorphous Pr₁O₀.₉₁N₀.₃₉ on Si", "family": "amorphous insulators on silicon, germanium and other cubic channels", "design": {"channel": "Si", "host": "Pr", "guest": null, "share": 0.4, "nitrogen": 0.3}, "what": "one periodic stack of amorphous Pr₁O₀.₉₁N₀.₃₉ and Si(001), with two interfaces", "formula": "Pr46N22O52Si88", "method": "A stack is periodic, with two abrupt interfaces on Si(001), and has no native oxide, interlayer, hydrogen or fixed charge. The insulator has just enough extra anions to take the electrons of the faces' cut bonds. The insulator was melted and quenched between the faces by the learned potential PET-MAD, with every mass set to 25 u, under restraints that keep the channel whole, its back bonds free of anions, the anions apart and the film unpolarised. Then r²SCAN relaxed it for up to about eight steps at one k-point, with the channel's inner planes held, and lined up the two sides by the potentials at their atoms. The insulator's edges are medians over 6 cells of the glass alone, which PET-MAD quenched and r²SCAN relaxed. They are from PBE0 with 1/ε∞ of exact exchange, in one snapshot of PET-MAD's zero-point and 300 K vibrations. The channel's edges are HSE06's at r²SCAN's lattice, with the valence edge raised as spin–orbit coupling raises r²SCAN's. The code is our DFT code, but for the channel's lattice and spin–orbit shift and the glass's ε∞, which are VASP's.", "check_against_measurements": {"summary": "This method failed its check, against internal photoemission from one group on 12 channels and photoemission from seven groups on silicon. Between channels, a change in the insulator's conduction edge over the channel's valence edge was 0.68 eV off (root mean square), where 0.5 was allowed and predicting no change gives 0.70. A change of insulator was 0.69 eV off for electrons, against 0.64, and 0.87 for holes, against 0.92. Without silica, both were about twice as far off as predicting no change. Against internal photoemission, the conduction edges of insulators other than silica lay 0.5 eV too low on silicon, on average, and 0.5 eV too high on germanium. Barriers for holes were 0.7 eV too high on average, and Al₂O₃'s and HfO₂'s on silicon 0.9 to 2.3 eV too high. Nine of the alloy channels weren't compared, SiGe among them. The channel's gap, which the barrier for electrons subtracts, is unchecked, as are the density, the permittivity and the bonds.", "properties": {}}, "known_limit": "Where our DFT code holds a lanthanide's 4f shell in the core, it uses pslibrary's PAW files with an added f projector. That projector was set by agreement with VASP, so a repeat in VASP isn't wholly independent.", "caveats": ["The potential feels no long-range field, and it sets where the ions near the interface end up, and so the interface's dipole. Melting eight pairs again in r²SCAN moved their mean barriers by up to 0.7 eV, and the standard errors leave that out.", "A stack has a gap if r²SCAN gives it over 0.3 eV at its one k-point. The others are averaged in, and the mean is unsound if they are the majority.", "The learned potential treated Pr as La. DFT has Pr with its 4f shell in the core, so the edges leave out any 4f levels.", "By our own rule, a cell is partly crystallised if its cations' strongest Bragg peak is over half a perfect crystal's. Glassy ones have 0.15 to 0.4 of it, and some lie between.", "The hybrid's gaps of these glasses can miss those of real films by about 2 eV either way. Silica's is 9.9 eV against a measured 8.9 (Afanas'ev and Stesmans, 2000)."], "this_stack": {"electron_barrier_ev": 0.649, "hole_barrier_ev": 1.133, "r2scan_gap_at_one_k_point_ev": 0.094}, "mean_of_all_stacks": {"electron_barrier_ev": 0.699, "hole_barrier_ev": 1.082, "percent_with_a_gap": 60.0}, "partly_crystallised": false, "strongest_bragg_peak_of_the_cations": 0.271, "mean_atom_of_the_channel_faces": {"bonds_to_insulator_anions": 1.812, "bonds_to_insulator_cations": 0.0, "bonds_along_the_face": 0.125, "share_with_under_four_bonds": 0.062}, "largest_force_left_ev_angstrom": 0.481, "quench_ps": 14.4, "structure_from_learned_potential": {"lattice_angstrom": [[10.88, 0.0, 0.0], [0.0, 10.88, 0.0], [0.0, 0.0, 33.251]], "sites_fractional": [["Si", 0.9734, 0.9804, 0.4144], ["Si", 0.2652, 0.2626, 0.4106], ["Si", 0.0182, 0.5043, 0.4121], ["Si", 0.2274, 0.715, 0.4101], ["Si", 0.5254, 0.014, 0.4125], ["Si", 0.7355, 0.2178, 0.4094], ["Si", 0.4834, 0.47, 0.4112], ["Si", 0.7669, 0.7792, 0.4108], ["Si", 0.1242, 0.3709, 0.3682], ["Si", 0.3729, 0.1147, 0.3715], ["Si", 0.1201, 0.8693, 0.3719], ["Si", 0.3793, 0.6188, 0.3697], ["Si", 0.6284, 0.3672, 0.3692], ["Si", 0.8774, 0.1168, 0.3682], ["Si", 0.6268, 0.8778, 0.3675], ["Si", 0.876, 0.6226, 0.3713], ["Si", 0.999, 0.2472, 0.3278], ["Si", 0.2466, 0.9942, 0.3294], ["Si", 0.9971, 0.7492, 0.3286], ["Si", 0.2501, 0.499, 0.3277], ["Si", 0.4963, 0.2459, 0.3289], ["Si", 0.75, 0.0, 0.3263], ["Si", 0.5, 0.7487, 0.3284], ["Si", 0.75, 0.4989, 0.329], ["Si", 0.125, 0.125, 0.2863], ["Si", 0.375, 0.375, 0.2863], ["Si", 0.125, 0.625, 0.2863], ["Si", 0.375, 0.875, 0.2863], ["Si", 0.625, 0.125, 0.2863], ["Si", 0.875, 0.375, 0.2863], ["Si", 0.625, 0.625, 0.2863], ["Si", 0.875, 0.875, 0.2863], ["Si", 0.0, 0.0, 0.2454], ["Si", 0.25, 0.25, 0.2454], ["Si", 0.0, 0.5, 0.2454], ["Si", 0.25, 0.75, 0.2454], ["Si", 0.5, 0.0, 0.2454], ["Si", 0.75, 0.25, 0.2454], ["Si", 0.5, 0.5, 0.2454], ["Si", 0.75, 0.75, 0.2454], ["Si", 0.125, 0.375, 0.2045], ["Si", 0.375, 0.125, 0.2045], ["Si", 0.125, 0.875, 0.2045], ["Si", 0.375, 0.625, 0.2045], ["Si", 0.625, 0.375, 0.2045], ["Si", 0.875, 0.125, 0.2045], ["Si", 0.625, 0.875, 0.2045], ["Si", 0.875, 0.625, 0.2045], ["Si", 0.0, 0.25, 0.1636], ["Si", 0.25, 0.0, 0.1636], ["Si", 0.0, 0.75, 0.1636], ["Si", 0.25, 0.5, 0.1636], ["Si", 0.5, 0.25, 0.1636], ["Si", 0.75, 0.0, 0.1636], ["Si", 0.5, 0.75, 0.1636], ["Si", 0.75, 0.5, 0.1636], ["Si", 0.125, 0.125, 0.1227], ["Si", 0.375, 0.375, 0.1227], ["Si", 0.125, 0.625, 0.1227], ["Si", 0.375, 0.875, 0.1227], ["Si", 0.625, 0.125, 0.1227], ["Si", 0.875, 0.375, 0.1227], ["Si", 0.625, 0.625, 0.1227], ["Si", 0.875, 0.875, 0.1227], ["Si", 0.0023, 0.0019, 0.0827], ["Si", 0.2512, 0.2541, 0.0803], ["Si", 0.9996, 0.5022, 0.0835], ["Si", 0.2531, 0.7483, 0.0825], ["Si", 0.5045, 0.0045, 0.0786], ["Si", 0.7542, 0.2407, 0.0812], ["Si", 0.5022, 0.497, 0.0776], ["Si", 0.7451, 0.7497, 0.0801], ["Si", 0.1282, 0.3897, 0.0411], ["Si", 0.383, 0.1406, 0.0371], ["Si", 0.1311, 0.8801, 0.0439], ["Si", 0.3704, 0.6292, 0.0372], ["Si", 0.6379, 0.3638, 0.0377], ["Si", 0.8827, 0.1187, 0.0385], ["Si", 0.6324, 0.8795, 0.0354], ["Si", 0.8739, 0.62, 0.0416], ["Si", 0.975, 0.2871, 0.0053], ["Si", 0.2681, 0.9902, 0.0017], ["Si", 0.9999, 0.7567, 0.0062], ["Si", 0.2032, 0.5547, 0.9955], ["Si", 0.5192, 0.258, 0.988], ["Si", 0.8045, 0.9626, 0.993], ["Si", 0.4763, 0.7749, 0.9969], ["Si", 0.8138, 0.4382, 0.004], ["Pr", 0.3333, 0.4102, 0.6712], ["Pr", 0.6303, 0.5796, 0.6743], ["Pr", 0.5421, 0.9554, 0.9256], ["O", 0.214, 0.0529, 0.9607], ["O", 0.5325, 0.8486, 0.6359], ["Pr", 0.2398, 0.9967, 0.4775], ["Pr", 0.0147, 0.6938, 0.6545], ["O", 0.9614, 0.0636, 0.877], ["Pr", 0.6469, 0.2315, 0.6715], ["N", 0.0938, 0.6574, 0.9804], ["O", 0.2133, 0.7848, 0.6488], ["O", 0.654, 0.0495, 0.7124], ["O", 0.8408, 0.9421, 0.7693], ["O", 0.9972, 0.1145, 0.7222], ["Pr", 0.8456, 0.4781, 0.8313], ["O", 0.8267, 0.1482, 0.6407], ["O", 0.0148, 0.2714, 0.9572], ["N", 0.1354, 0.6002, 0.429], ["O", 0.5672, 0.8369, 0.7873], ["O", 0.0305, 0.0533, 0.4534], ["O", 0.3738, 0.8896, 0.9861], ["Pr", 0.8542, 0.2148, 0.9067], ["O", 0.1561, 0.518, 0.7009], ["O", 0.1319, 0.2531, 0.7863], ["O", 0.235, 0.4962, 0.9505], ["O", 0.4591, 0.6406, 0.7179], ["O", 0.4827, 0.3113, 0.7164], ["Pr", 0.5413, 0.4674, 0.5721], ["O", 0.2576, 0.047, 0.5398], ["Pr", 0.715, 0.8121, 0.5976], ["O", 0.0273, 0.4998, 0.6134], ["Pr", 0.2136, 0.4928, 0.5771], ["Pr", 0.8741, 0.8674, 0.9045], ["N", 0.2477, 0.3187, 0.6109], ["Pr", 0.0157, 0.7302, 0.4775], ["N", 0.0352, 0.8105, 0.7157], ["Pr", 0.9899, 0.0807, 0.7946], ["Pr", 0.9976, 0.262, 0.4892], ["O", 0.6838, 0.7324, 0.4495], ["Pr", 0.6556, 0.7264, 0.8452], ["O", 0.9673, 0.3762, 0.8789], ["Pr", 0.0876, 0.7304, 0.827], ["N", 0.4974, 0.5778, 0.8723], ["O", 0.6806, 0.5483, 0.7874], ["Pr", 0.6772, 0.036, 0.8082], ["N", 0.5618, 0.2769, 0.6088], ["Pr", 0.1663, 0.9974, 0.6916], ["N", 0.2748, 0.2357, 0.8869], ["N", 0.3865, 0.3713, 0.8059], ["O", 0.2704, 0.7821, 0.4527], ["Pr", 0.6925, 0.9463, 0.4943], ["O", 0.8662, 0.6304, 0.5116], ["O", 0.8688, 0.7187, 0.8256], ["Pr", 0.7457, 0.1811, 0.5716], ["Pr", 0.3405, 0.2094, 0.7591], ["Pr", 0.2522, 0.2775, 0.9535], ["N", 0.383, 0.3558, 0.4243], ["Pr", 0.176, 0.0114, 0.8904], ["O", 0.3663, 0.8874, 0.8828], ["Pr", 0.4823, 0.2785, 0.8597], ["O", 0.0945, 0.4414, 0.5165], ["O", 0.5928, 0.1121, 0.5254], ["N", 0.7068, 0.2721, 0.8361], ["O", 0.7992, 0.437, 0.954], ["N", 0.9033, 0.8478, 0.9785], ["Pr", 0.6104, 0.5435, 0.9339], ["Pr", 0.5441, 0.8653, 0.7119], ["Pr", 0.8741, 0.496, 0.5631], ["O", 0.4723, 0.1136, 0.8091], ["O", 0.2053, 0.2326, 0.456], ["Pr", 0.3748, 0.1796, 0.5788], ["O", 0.7675, 0.021, 0.9487], ["Pr", 0.8565, 0.7268, 0.754], ["O", 0.7938, 0.2878, 0.4493], ["O", 0.7169, 0.5924, 0.604], ["N", 0.9655, 0.2121, 0.5585], ["Pr", 0.1727, 0.3751, 0.843], ["O", 0.1229, 0.0636, 0.6278], ["N", 0.7397, 0.754, 0.6933], ["O", 0.5509, 0.1572, 0.9536], ["O", 0.4737, 0.9458, 0.4538], ["O", 0.9953, 0.5111, 0.7841], ["N", 0.8746, 0.8718, 0.4337], ["Pr", 0.4484, 0.5745, 0.7934], ["O", 0.3376, 0.9535, 0.7328], ["Pr", 0.7488, 0.5138, 0.465], ["N", 0.6755, 0.9265, 0.8708], ["Pr", 0.2398, 0.7034, 0.7237], ["O", 0.8058, 0.9665, 0.5519], ["Pr", 0.0405, 0.2555, 0.6265], ["O", 0.9213, 0.8464, 0.6199], ["N", 0.807, 0.2409, 0.8057], ["Pr", 0.853, 0.9815, 0.6933], ["Pr", 0.3653, 0.91, 0.8077], ["O", 0.0791, 0.8141, 0.8922], ["N", 0.5174, 0.7314, 0.9498], ["O", 0.1535, 0.9587, 0.8196], ["O", 0.3967, 0.3377, 0.5295], ["Pr", 0.5571, 0.2705, 0.4833], ["Pr", 0.3736, 0.762, 0.6039], ["O", 0.2088, 0.2529, 0.7024], ["Pr", 0.3261, 0.6776, 0.9037], ["N", 0.6329, 0.1156, 0.4302], ["Pr", 0.0426, 0.3605, 0.7341], ["N", 0.2827, 0.7097, 0.794], ["O", 0.7942, 0.6291, 0.8982], ["Pr", 0.9895, 0.5494, 0.925], ["O", 0.1448, 0.5725, 0.8716], ["N", 0.7153, 0.3905, 0.5264], ["O", 0.4635, 0.3734, 0.9617], ["N", 0.527, 0.5176, 0.4586], ["N", 0.412, 0.5644, 0.6218], ["O", 0.7394, 0.4085, 0.7035], ["Pr", 0.281, 0.4591, 0.4808], ["O", 0.3548, 0.6125, 0.5311], ["Pr", 0.6484, 0.3493, 0.7652], ["Pr", 0.472, 0.723, 0.4826], ["Pr", 0.0257, 0.9822, 0.5705], ["O", 0.0981, 0.8647, 0.5172], ["O", 0.5834, 0.8042, 0.5366]]}, "structure_after_r2scan": {"lattice_angstrom": [[10.88, 0.0, 0.0], [0.0, 10.88, 0.0], [0.0, 0.0, 33.251]], "sites_fractional": [["Si", 0.9679, 0.9855, 0.4162], ["Si", 0.2597, 0.2712, 0.4127], ["Si", 0.0128, 0.5055, 0.4145], ["Si", 0.2238, 0.7182, 0.4115], ["Si", 0.5193, 0.0179, 0.4136], ["Si", 0.7326, 0.2202, 0.4099], ["Si", 0.4767, 0.4771, 0.4132], ["Si", 0.7623, 0.7854, 0.4129], ["Si", 0.1192, 0.3758, 0.3687], ["Si", 0.3676, 0.1201, 0.3723], ["Si", 0.1177, 0.8737, 0.3727], ["Si", 0.3756, 0.6233, 0.3696], ["Si", 0.6237, 0.3715, 0.3697], ["Si", 0.8752, 0.1195, 0.368], ["Si", 0.6229, 0.8804, 0.368], ["Si", 0.8719, 0.6251, 0.3723], ["Si", 0.9992, 0.2482, 0.3279], ["Si", 0.2462, 0.9957, 0.3298], ["Si", 0.996, 0.7494, 0.3297], ["Si", 0.2492, 0.4985, 0.3283], ["Si", 0.4953, 0.2464, 0.3296], ["Si", 0.749, 0.9997, 0.327], ["Si", 0.4998, 0.7495, 0.3284], ["Si", 0.7492, 0.4996, 0.3293], ["Si", 0.125, 0.125, 0.2863], ["Si", 0.375, 0.375, 0.2863], ["Si", 0.125, 0.625, 0.2863], ["Si", 0.375, 0.875, 0.2863], ["Si", 0.625, 0.125, 0.2863], ["Si", 0.875, 0.375, 0.2863], ["Si", 0.625, 0.625, 0.2863], ["Si", 0.875, 0.875, 0.2863], ["Si", 0.0, 0.0, 0.2454], ["Si", 0.25, 0.25, 0.2454], ["Si", 0.0, 0.5, 0.2454], ["Si", 0.25, 0.75, 0.2454], ["Si", 0.5, 0.0, 0.2454], ["Si", 0.75, 0.25, 0.2454], ["Si", 0.5, 0.5, 0.2454], ["Si", 0.75, 0.75, 0.2454], ["Si", 0.125, 0.375, 0.2045], ["Si", 0.375, 0.125, 0.2045], ["Si", 0.125, 0.875, 0.2045], ["Si", 0.375, 0.625, 0.2045], ["Si", 0.625, 0.375, 0.2045], ["Si", 0.875, 0.125, 0.2045], ["Si", 0.625, 0.875, 0.2045], ["Si", 0.875, 0.625, 0.2045], ["Si", 0.0, 0.25, 0.1636], ["Si", 0.25, 0.0, 0.1636], ["Si", 0.0, 0.75, 0.1636], ["Si", 0.25, 0.5, 0.1636], ["Si", 0.5, 0.25, 0.1636], ["Si", 0.75, 0.0, 0.1636], ["Si", 0.5, 0.75, 0.1636], ["Si", 0.75, 0.5, 0.1636], ["Si", 0.125, 0.125, 0.1227], ["Si", 0.375, 0.375, 0.1227], ["Si", 0.125, 0.625, 0.1227], ["Si", 0.375, 0.875, 0.1227], ["Si", 0.625, 0.125, 0.1227], ["Si", 0.875, 0.375, 0.1227], ["Si", 0.625, 0.625, 0.1227], ["Si", 0.875, 0.875, 0.1227], ["Si", 0.0029, 0.0017, 0.0828], ["Si", 0.251, 0.2542, 0.0804], ["Si", 0.9994, 0.502, 0.0833], ["Si", 0.2526, 0.7487, 0.0823], ["Si", 0.5033, 0.0056, 0.0789], ["Si", 0.7525, 0.2434, 0.081], ["Si", 0.5016, 0.4965, 0.077], ["Si", 0.7447, 0.7496, 0.0806], ["Si", 0.1294, 0.3897, 0.0407], ["Si", 0.3822, 0.1422, 0.0371], ["Si", 0.1316, 0.8811, 0.0436], ["Si", 0.3683, 0.6284, 0.0367], ["Si", 0.6391, 0.3657, 0.0356], ["Si", 0.8819, 0.1208, 0.0395], ["Si", 0.6313, 0.8805, 0.0364], ["Si", 0.8716, 0.6194, 0.0419], ["Si", 0.9771, 0.2849, 0.0053], ["Si", 0.2692, 0.9922, 0.0012], ["Si", 0.997, 0.7578, 0.0073], ["Si", 0.2002, 0.5544, 0.9948], ["Si", 0.5162, 0.2568, 0.9869], ["Si", 0.8006, 0.9664, 0.9951], ["Si", 0.476, 0.7772, 0.9983], ["Si", 0.8185, 0.4397, 0.002], ["Pr", 0.3476, 0.4022, 0.6682], ["Pr", 0.6317, 0.5888, 0.6726], ["Pr", 0.5458, 0.9515, 0.9239], ["O", 0.2165, 0.0527, 0.9598], ["O", 0.5306, 0.8658, 0.6359], ["Pr", 0.2273, 0.0005, 0.4779], ["Pr", 0.9939, 0.7079, 0.6509], ["O", 0.9694, 0.069, 0.8767], ["Pr", 0.6515, 0.2423, 0.6698], ["N", 0.0886, 0.6559, 0.9819], ["O", 0.1957, 0.7441, 0.6311], ["O", 0.6641, 0.0582, 0.7082], ["O", 0.8492, 0.9479, 0.7713], ["O", 0.9974, 0.1254, 0.7211], ["Pr", 0.8624, 0.466, 0.8241], ["O", 0.8266, 0.161, 0.6375], ["O", 0.0196, 0.2607, 0.9581], ["N", 0.1313, 0.6044, 0.4296], ["O", 0.5749, 0.8393, 0.786], ["O", 0.0237, 0.0646, 0.4538], ["O", 0.3748, 0.8905, 0.9867], ["Pr", 0.8713, 0.232, 0.9057], ["O", 0.1836, 0.5039, 0.7007], ["O", 0.1526, 0.2349, 0.7841], ["O", 0.2334, 0.4999, 0.9497], ["O", 0.4711, 0.6532, 0.7176], ["O", 0.4914, 0.309, 0.7155], ["Pr", 0.5346, 0.4755, 0.5712], ["O", 0.2382, 0.067, 0.539], ["Pr", 0.7078, 0.8228, 0.5976], ["O", 0.0072, 0.503, 0.6163], ["Pr", 0.1994, 0.5308, 0.5856], ["Pr", 0.8749, 0.8826, 0.9075], ["N", 0.2434, 0.3398, 0.6081], ["Pr", 0.013, 0.727, 0.4796], ["N", 0.0452, 0.8114, 0.7118], ["Pr", 0.9945, 0.0868, 0.7968], ["Pr", 0.9916, 0.2742, 0.4882], ["O", 0.6757, 0.7433, 0.4512], ["Pr", 0.6801, 0.7238, 0.8408], ["O", 0.9794, 0.3919, 0.8777], ["Pr", 0.0993, 0.734, 0.8252], ["N", 0.5178, 0.5946, 0.8697], ["O", 0.682, 0.5436, 0.7865], ["Pr", 0.6801, 0.0341, 0.8098], ["N", 0.5565, 0.2872, 0.6085], ["Pr", 0.1683, 0.0239, 0.693], ["N", 0.2752, 0.229, 0.8839], ["N", 0.4047, 0.3739, 0.8038], ["O", 0.2687, 0.7828, 0.4539], ["Pr", 0.6823, 0.9513, 0.4953], ["O", 0.85, 0.6448, 0.5113], ["O", 0.8896, 0.6858, 0.8178], ["Pr", 0.7377, 0.1904, 0.5693], ["Pr", 0.3561, 0.2048, 0.7589], ["Pr", 0.2552, 0.2785, 0.9498], ["N", 0.3769, 0.3639, 0.4257], ["Pr", 0.1832, 0.0117, 0.8891], ["O", 0.3658, 0.8859, 0.8809], ["Pr", 0.4869, 0.2741, 0.8585], ["O", 0.0877, 0.4763, 0.5209], ["O", 0.5848, 0.1199, 0.5245], ["N", 0.7132, 0.2668, 0.8357], ["O", 0.8109, 0.4449, 0.952], ["N", 0.9009, 0.853, 0.9811], ["Pr", 0.6295, 0.56, 0.9309], ["Pr", 0.5515, 0.8755, 0.7097], ["Pr", 0.8681, 0.5044, 0.5614], ["O", 0.4762, 0.1082, 0.8101], ["O", 0.1974, 0.243, 0.4575], ["Pr", 0.3662, 0.1954, 0.5756], ["O", 0.761, 0.0257, 0.9512], ["Pr", 0.8648, 0.7522, 0.7493], ["O", 0.7895, 0.2929, 0.4493], ["O", 0.7167, 0.606, 0.6013], ["N", 0.9594, 0.2237, 0.5563], ["Pr", 0.1839, 0.3813, 0.8373], ["O", 0.1158, 0.0696, 0.6281], ["N", 0.7472, 0.7685, 0.6885], ["O", 0.5335, 0.1482, 0.9539], ["O", 0.4649, 0.9521, 0.4546], ["O", 0.036, 0.4688, 0.7872], ["N", 0.8722, 0.8753, 0.4352], ["Pr", 0.4553, 0.5827, 0.7903], ["O", 0.3468, 0.9635, 0.7316], ["Pr", 0.7431, 0.523, 0.4654], ["N", 0.6856, 0.9239, 0.87], ["Pr", 0.2473, 0.7001, 0.7171], ["O", 0.7982, 0.9775, 0.5512], ["Pr", 0.0365, 0.2677, 0.6211], ["O", 0.9096, 0.8737, 0.6204], ["N", 0.8095, 0.2355, 0.8088], ["Pr", 0.8565, 0.9972, 0.6858], ["Pr", 0.3682, 0.906, 0.8039], ["O", 0.071, 0.8008, 0.893], ["N", 0.5205, 0.7344, 0.9515], ["O", 0.1544, 0.9533, 0.8196], ["O", 0.4013, 0.3426, 0.5267], ["Pr", 0.557, 0.2788, 0.4821], ["Pr", 0.3849, 0.7651, 0.5995], ["O", 0.2288, 0.2347, 0.7002], ["Pr", 0.3435, 0.6778, 0.9022], ["N", 0.6298, 0.1177, 0.4297], ["Pr", 0.0648, 0.3458, 0.7311], ["N", 0.2844, 0.7108, 0.7873], ["O", 0.8031, 0.6612, 0.9], ["Pr", 0.0098, 0.5808, 0.9178], ["O", 0.1725, 0.5784, 0.8682], ["N", 0.7129, 0.3944, 0.5255], ["O", 0.4659, 0.3726, 0.9598], ["N", 0.5213, 0.5261, 0.4598], ["N", 0.4297, 0.5748, 0.6251], ["O", 0.7353, 0.4158, 0.7016], ["Pr", 0.2762, 0.4656, 0.4863], ["O", 0.3544, 0.617, 0.5341], ["Pr", 0.647, 0.3508, 0.7647], ["Pr", 0.4664, 0.7292, 0.4828], ["Pr", 0.0198, 0.9934, 0.5694], ["O", 0.0943, 0.871, 0.5166], ["O", 0.5685, 0.815, 0.5374]]}, "definitions": "The barrier for holes is the channel's valence edge less the insulator's, and that for electrons is the insulator's conduction edge less the channel's. By our own rule, the glass's valence edge passes over one filled level for every 20 anions, which in oxides usually puts it 0.2 to 0.7 eV under the highest, and with nitrogen can put it further. Its conduction edge passes over up to as many empty levels that are spread over fewer than ten atoms.", "run_times": ["r²SCAN and HSE06 on the channel's crystal in our DFT code (8 atoms): 26 s on 16 vCPUs (Intel Xeon).", "melt, quench and vibrations of the glass with PET-MAD, 6 runs (92 atoms): 752 to 1,828 s each on 4 vCPUs (AMD EPYC, Intel Xeon).", "r²SCAN relaxation of the glass in our DFT code, 6 runs (92 atoms): 438 to 1,367 s each on 16 vCPUs (AMD EPYC, Intel Xeon).", "levels of the glass in our DFT code, once with HSE06 and twice with dielectric-dependent PBE0, 6 runs (92 atoms): 256 to 872 s each on 16 vCPUs (AMD EPYC, Intel Xeon).", "melt and quench of the insulator on the channel with PET-MAD, 10 runs (208 atoms): 530 to 1,343 s each on 16 vCPUs (AMD EPYC, Intel Xeon).", "r²SCAN relaxation of the stack in our DFT code, 10 runs (208 atoms): 172 to 524 s each on 16 vCPUs (AMD EPYC, Intel Xeon)."]}